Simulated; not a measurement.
{"series": "Cu(C2H4)* → Cu* + C2H4*, on the clean faces of conductors", "what_changes": "the face", "about": "These values are gathered from the members' own records, and the series may have further members that aren't given here. A pair of members is compared in the methods that have both. The methods disagree on it if two put it in opposite orders, each by more than any stated margin, and it's otherwise too close to tell if one is within that margin. Signs are counted likewise. A percentage is null where the mean size is within the margin. Agreement between methods doesn't show that they're right.", "quantities": [{"quantity": "the reaction's energy, in eV", "methods_and_checks": ["Plane-wave PAW DFT. rev-vdW-DF2 made the structures and vibrations, from starts that learned potentials proposed, and r²SCAN+rVV10, optB88-vdW and RPBE are single points on those structures. optB88-vdW is close kin to rev-vdW-DF2, so their agreement shows little, and RPBE has no dispersion, so it binds large fragments too weakly. A star marks what is adsorbed. Each fragment is alone in its cell on a clean face, where a film that grows is crowded and rough. Energies are electronic, with no zero-point energy unless they say so. Against 9 binding energies of H, O and small molecules on Ru, Rh and Ir, derived from measurements, the mean absolute error was 0.33 eV (29% of the mean size) in rev-vdW-DF2, 0.49 (43%) in r²SCAN+rVV10, 0.33 (29%) in optB88-vdW and 0.29 (25%) in RPBE. In rev-vdW-DF2, all of them were too strong. RPBE's error is mostly that of NH₃ and two alkanes, which it binds too weakly or not at all. In rev-vdW-DF2, 7 differences between them of over 0.2 eV (0.61 on average) were 25% off, and 100% had the right sign. So rev-vdW-DF2 missed our pass mark (0.2 eV and 25%, with differences under 50% off and 85% right in sign). Trends between faces are barely tested. No measured case had a halogen, a precursor or a large ligand, or was on Mo or a compound. In all 26 whole reactions that were checked against tabulated enthalpies (of metal halides, carbonyls and RuO₄), all four methods put the way from the gaseous precursor to the film too far uphill, by a mean 1.6 to 1.9 eV a molecule (47% to 57% of the mean size). Their spread doesn't show this error, and how it's shared among the steps is unknown."], "members": [{"member": "Cu(111)", "rev-vdW-DF2": 0.57, "r²SCAN+rVV10": 0.59, "optB88-vdW": 0.57, "RPBE": 0.86}, {"member": "η₂-CuAl(001)", "rev-vdW-DF2": -0.16, "r²SCAN+rVV10": 0.2, "optB88-vdW": -0.31, "RPBE": -0.2}, {"member": "θ-CuAl₂(001)", "note": "Cu* moves distant atoms of the slab by up to 0.63 Å, so its energy may include a change of the face itself.", "rev-vdW-DF2": -0.18, "r²SCAN+rVV10": -0.36, "optB88-vdW": -0.29, "RPBE": -0.03}, {"member": "θ-CuAl₂(101)", "rev-vdW-DF2": 0.06, "r²SCAN+rVV10": 0.11, "optB88-vdW": 0.0, "RPBE": 0.16}], "agreement": {"margin": 0.05, "all methods but RPBE": {"on_each_member's_sign": {"agree": 2, "disagree": 1, "too_close_to_tell": 1}, "on_each_pair's_order": {"agree": 4, "disagree": 1, "too_close_to_tell": 1}}, "all methods": {"on_each_member's_sign": {"agree": 1, "disagree": 1, "too_close_to_tell": 2}, "on_each_pair's_order": {"agree": 4, "disagree": 2}}, "r²SCAN+rVV10 against rev-vdW-DF2": {"on_each_member's_sign": {"agree": 3, "disagree": 1}, "on_each_pair's_order": {"agree": 4, "disagree": 1, "too_close_to_tell": 1}, "mean_difference": 0.0625, "mean_absolute_difference_as_percent_of_the_mean_size": 62.9, "mean_absolute_difference_in_changes_between_members_as_percent_of_their_mean_size": 66.8}, "optB88-vdW against rev-vdW-DF2": {"on_each_member's_sign": {"agree": 3, "disagree": 0, "too_close_to_tell": 1}, "on_each_pair's_order": {"agree": 5, "disagree": 0, "too_close_to_tell": 1}, "mean_difference": -0.08, "mean_absolute_difference_as_percent_of_the_mean_size": 33.0, "mean_absolute_difference_in_changes_between_members_as_percent_of_their_mean_size": 20.2}, "RPBE against rev-vdW-DF2": {"on_each_member's_sign": {"agree": 3, "disagree": 0, "too_close_to_tell": 1}, "on_each_pair's_order": {"agree": 5, "disagree": 0, "too_close_to_tell": 1}, "mean_difference": 0.125, "mean_absolute_difference_as_percent_of_the_mean_size": 59.8, "mean_absolute_difference_in_changes_between_members_as_percent_of_their_mean_size": 42.1}}}, {"quantity": "the barrier, as the rise from the reactants to the highest of them, the top and the products, in eV", "methods_and_checks": ["Plane-wave PAW DFT. rev-vdW-DF2 made the structures and vibrations, from starts that learned potentials proposed, and r²SCAN+rVV10, optB88-vdW and RPBE are single points on those structures. optB88-vdW is close kin to rev-vdW-DF2, so their agreement shows little, and RPBE has no dispersion, so it binds large fragments too weakly. A star marks what is adsorbed. Each fragment is alone in its cell on a clean face, where a film that grows is crowded and rough. Energies are electronic, with no zero-point energy unless they say so. Against 15 barriers of small molecules on Ru, Rh, Ir and NiAl, derived from measurements (three are those of functionals that match molecular beams, one of them RPBE), the mean absolute error was 0.41 eV (46% of the mean size) in rev-vdW-DF2, 0.50 (55%) in r²SCAN+rVV10, 0.35 (39%) in optB88-vdW and 0.16 (18%) in RPBE. On average rev-vdW-DF2 put the 7 from the gas 0.56 eV (77%) too low, the 5 splittings on the surface 0.29 eV (31%) too low and the 3 recombinations 0.28 eV (22%) too high. In rev-vdW-DF2, 29 differences between them of over 0.2 eV (0.87 on average) were 58% off, and 86% had the right sign. So rev-vdW-DF2 missed our pass mark (0.2 eV and 25%, with differences under 50% off and 85% right in sign). RPBE met it. Trends between faces are barely tested. No measured case had a halogen, a precursor or a large ligand, or was on Mo or a silicide. In all 26 whole reactions that were checked against tabulated enthalpies (of metal halides, carbonyls and RuO₄), all four methods put the way from the gaseous precursor to the film too far uphill, by a mean 1.6 to 1.9 eV a molecule (47% to 57% of the mean size). Their spread doesn't show this error, and how it's shared among the steps is unknown."], "members": [{"member": "Cu(111)", "rev-vdW-DF2": 0.79, "r²SCAN+rVV10": 0.92, "optB88-vdW": 0.73, "RPBE": 0.86}, {"member": "η₂-CuAl(001)", "rev-vdW-DF2": 0.6, "r²SCAN+rVV10": 0.9, "optB88-vdW": 0.47, "RPBE": 0.57}, {"member": "θ-CuAl₂(001)", "note": "Cu* moves distant atoms of the slab by up to 0.63 Å, so its energy may include a change of the face itself.", "rev-vdW-DF2": 0.18, "r²SCAN+rVV10": 0.16, "optB88-vdW": 0.11, "RPBE": 0.28}, {"member": "θ-CuAl₂(101)", "rev-vdW-DF2": 0.48, "r²SCAN+rVV10": 0.52, "optB88-vdW": 0.48, "RPBE": 0.6}], "agreement": {"margin": 0.05, "all methods but RPBE": {"on_each_member's_sign": {"agree": 4, "disagree": 0}, "on_each_pair's_order": {"agree": 4, "disagree": 0, "too_close_to_tell": 2}}, "all methods": {"on_each_member's_sign": {"agree": 4, "disagree": 0}, "on_each_pair's_order": {"agree": 4, "disagree": 0, "too_close_to_tell": 2}}, "r²SCAN+rVV10 against rev-vdW-DF2": {"on_each_member's_sign": {"agree": 4, "disagree": 0}, "on_each_pair's_order": {"agree": 5, "disagree": 0, "too_close_to_tell": 1}, "mean_difference": 0.113, "mean_absolute_difference_as_percent_of_the_mean_size": 23.9, "mean_absolute_difference_in_changes_between_members_as_percent_of_their_mean_size": 53.8}, "optB88-vdW against rev-vdW-DF2": {"on_each_member's_sign": {"agree": 4, "disagree": 0}, "on_each_pair's_order": {"agree": 5, "disagree": 0, "too_close_to_tell": 1}, "mean_difference": -0.065, "mean_absolute_difference_as_percent_of_the_mean_size": 12.7, "mean_absolute_difference_in_changes_between_members_as_percent_of_their_mean_size": 20.5}, "RPBE against rev-vdW-DF2": {"on_each_member's_sign": {"agree": 4, "disagree": 0}, "on_each_pair's_order": {"agree": 5, "disagree": 0, "too_close_to_tell": 1}, "mean_difference": 0.065, "mean_absolute_difference_as_percent_of_the_mean_size": 15.6, "mean_absolute_difference_in_changes_between_members_as_percent_of_their_mean_size": 24.6}}}]}